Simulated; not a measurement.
{"conductor": "Ir (fcc)", "boundary": "Σ13 (001) twist boundary", "disorientation_deg": 22.6, "series": ["The resistance of grain boundaries in Ir (fcc): twist on (001)", "The resistance of the Σ13 (001) twist boundary in cubic conductors"], "method": "Landauer transmission at zero bias between two semi-infinite perfect crystals, from plane-wave PAW DFT in our DFT code, in r²SCAN, PBEsol, LAK (the meta-GGA of Lebeda, Aschebrock and Kümmel) and PBEsol+SOC (with spin–orbit coupling), all on one structure. The junction's potential comes from a slab of 364 atoms, with about 15 Å or more of each crystal, k-points that span 38 Å or more, a Gaussian smearing of 0.1 eV and no search for lower electronic states. Each crystal's potential comes from a bulk run of its own. The plane waves fade out smoothly around 570 eV in r²SCAN, 330 eV in PBEsol, 570 eV in LAK and 330 eV in PBEsol+SOC. The conductance per area, G, is averaged over the electrons' energies at 300 K, with the atoms at rest, and is summed over 362 inequivalent k-points in r²SCAN, which the program refined. With G₁ and G₂ the perfect crystals' ballistic conductances, the specific resistance is 1/G − (1/G₁ + 1/G₂)/2, a formula that takes the arriving electrons' directions to be randomised. 1 fΩ m² is 10⁻¹⁵ Ω m². In r²SCAN, PBEsol, LAK and PBEsol+SOC we left out the program's second self-consistent run, at 300 K and on refined k-points.", "structure_found_by": "The clean boundary is flat, ordered and at 0 K. 1,811 trials on interatomic potentials, ranked by the learned potential PET-MAD, proposed its forms. r²SCAN relaxed the best in a periodic bicrystal, whose boundaries are about 15 Å apart, and this is the lowest that ended soundly, or the simplest that ties with it. It was then set between two perfect crystals at r²SCAN's lattice, which were held at the offset of that bicrystal's grains, and r²SCAN relaxed the 23 Å between them again, in a slab with about 7 Å or more of each.", "tests": "On 15 ordered grain boundaries in 11 conductors, 25 Å of each crystal in the slab changed the resistance by at most 0.5%. Relaxing a region about 10 Å thicker around each of those boundaries changed its resistance by at most 2%. As a second code, SIESTA with TBtrans repeated 200 of our smaller ordered boundaries in PBEsol, on the same structures and by the same formula. Of those, 95 had a guest, and 183 were drawn at random. It gave no result on 2 more. Our DFT code's whole resistance differed from SIESTA's by a median 1.3%, and by at most 20%.", "lab_check": "This method missed its lab check. As a share of what measured polycrystals show for each boundary crossed, which is itself uncertain by up to twofold, the median resistance of clean coincidence boundaries was about 90% in Al, 20% in Cu and 20% in Ni. Against less certain measurements it was about 50% in Au and 80% in Mo. Aluminium's coherent twin resisted 9 times as much as in its one measurement, in each of two programs. Earlier studies by this method missed too, as real boundaries in bulk metals resisted more than the calculated ones.", "results": {"r²SCAN": {"specific_resistance_fOhm_m2": 0.62, "conductance_per_fOhm_m2": 0.8981, "perfect_crystal's_ballistic_conductance_per_fOhm_m2": 2.03, "percent_of_channels_reflected": 55.7, "percent_that_must_reflect_for_want_of_a_channel_at_the_same_wavevector_of_this_cell": 3.0, "program's_estimate_of_the_k_sum's_error_in_the_conductance_percent": 0.6}, "PBEsol": {"specific_resistance_fOhm_m2": 0.61, "conductance_per_fOhm_m2": 0.91, "perfect_crystal's_ballistic_conductance_per_fOhm_m2": 2.04, "percent_of_channels_reflected": 55.5, "percent_that_must_reflect_for_want_of_a_channel_at_the_same_wavevector_of_this_cell": 3.0, "program's_estimate_of_the_k_sum's_error_in_the_conductance_percent": 0.6}, "LAK": {"specific_resistance_fOhm_m2": 0.648, "conductance_per_fOhm_m2": 0.8696, "perfect_crystal's_ballistic_conductance_per_fOhm_m2": 1.99, "percent_of_channels_reflected": 56.4, "percent_that_must_reflect_for_want_of_a_channel_at_the_same_wavevector_of_this_cell": 3.0, "program's_estimate_of_the_k_sum's_error_in_the_conductance_percent": 0.7}, "PBEsol+SOC": {"specific_resistance_fOhm_m2": 0.635, "conductance_per_fOhm_m2": 0.8664, "perfect_crystal's_ballistic_conductance_per_fOhm_m2": 1.92, "percent_of_channels_reflected": 55.0, "percent_that_must_reflect_for_want_of_a_channel_at_the_same_wavevector_of_this_cell": 3.0, "program's_estimate_of_the_k_sum's_error_in_the_conductance_percent": 0.7}}, "range_across_methods_as_percent_of_their_mean": 6.1, "resistivity_that_one_such_boundary_across_a_line_every_10_nm_would_add_uOhm_cm": {"r²SCAN": 6.2, "PBEsol": 6.1, "LAK": 6.48, "PBEsol+SOC": 6.35}, "copper_calculated_likewise": {"boundary": "Σ13 (001) twist boundary", "specific_resistance_fOhm_m2": {"r²SCAN": 0.112, "PBEsol": 0.114, "LAK": 0.11}, "this_boundary's_over_that": {"r²SCAN": 5.5, "PBEsol": 5.4, "LAK": 5.9}}, "the_boundary": {"about": "In r²SCAN, for the clean boundary in the periodic bicrystal. A bond joins atoms within 3.28 Å. An atom is disturbed if its neighbours lie, as a root mean square, over a tenth of the shortest bond from their places in either grain.", "lattice_constants_A": [3.845, 3.845, 3.845], "energy_J_m2": 1.387, "excess_volume_A3_per_A2": 0.26, "repeat's_area_A2": 96.1, "the_boundary's_plane_is": "no mirror or glide plane", "disturbed_atoms_per_nm2": 27.1, "net_bonds_missing_per_nm2": 20.8, "shortest_distances_A": {"bicrystal": {"Ir–Ir": 2.47}, "bulk": {"Ir–Ir": 2.72}}}, "its_electrons": {"method": "r²SCAN", "percent_reflected_at_0.15_eV_below_the_Fermi_level_at_it_and_0.15_eV_above": [57, 56, 54], "least_and_most_Bader_charge_e": {"between_the_crystals": {"Ir": [-0.03, 0.03]}, "in_the_lower_crystal": {"Ir": 0.0}}}, "structure": {"repeat_in_the_plane_A": [[9.8028, 0.0, 0.0], [0.0, 9.8028, 0.0]], "lower_crystal": {"fills_the_heights_below_A": 3.012, "vectors_A": [[-1.5081, 2.2622, 0.0], [-2.2622, -1.5081, 0.0], [1.8852, -0.377, 1.9225]], "atoms_A": [["Ir", 0.566, 7.729, 5.896]]}, "atoms_between_A": [["Ir", 8.485, 8.107, 3.971], ["Ir", 6.221, 6.6, 3.973], ["Ir", 3.961, 5.09, 3.973], ["Ir", 1.698, 3.583, 3.973], ["Ir", 9.237, 2.074, 3.976], ["Ir", 6.974, 0.564, 3.973], ["Ir", 4.711, 8.86, 3.973], ["Ir", 2.451, 7.35, 3.973], ["Ir", 0.187, 5.844, 3.971], ["Ir", 7.728, 4.337, 3.973], ["Ir", 5.467, 2.826, 3.971], ["Ir", 3.204, 1.322, 3.971], ["Ir", 0.944, 9.613, 3.973], ["Ir", 0.565, 7.729, 5.892], ["Ir", 8.107, 6.221, 5.893], ["Ir", 5.844, 4.711, 5.891], ["Ir", 3.581, 3.204, 5.893], ["Ir", 1.321, 1.695, 5.889], ["Ir", 8.859, 0.187, 5.889], ["Ir", 6.6, 8.483, 5.891], ["Ir", 4.336, 6.975, 5.886], ["Ir", 2.072, 5.467, 5.891], ["Ir", 9.616, 3.96, 5.889], ["Ir", 7.351, 2.452, 5.889], ["Ir", 5.09, 0.943, 5.893], ["Ir", 2.828, 9.239, 5.891], ["Ir", 9.237, 2.074, 7.803], ["Ir", 4.711, 8.861, 7.812], ["Ir", 6.222, 6.6, 7.812], ["Ir", 1.698, 3.584, 7.814], ["Ir", 3.961, 5.089, 7.813], ["Ir", 7.727, 4.337, 7.814], ["Ir", 6.974, 0.563, 7.814], ["Ir", 2.45, 7.349, 7.813], ["Ir", 0.945, 9.613, 7.814], ["Ir", 3.208, 1.322, 7.824], ["Ir", 8.486, 8.103, 7.824], ["Ir", 0.186, 5.847, 7.824], ["Ir", 5.464, 2.825, 7.825], ["Ir", 4.336, 6.975, 9.724], ["Ir", 7.362, 2.463, 9.728], ["Ir", 8.848, 0.198, 9.727], ["Ir", 9.627, 3.949, 9.727], ["Ir", 1.31, 1.684, 9.727], ["Ir", 2.842, 9.234, 9.74], ["Ir", 2.077, 5.481, 9.74], ["Ir", 5.83, 4.716, 9.74], ["Ir", 6.595, 8.469, 9.74], ["Ir", 0.566, 7.745, 9.756], ["Ir", 5.106, 0.942, 9.755], ["Ir", 8.106, 6.205, 9.755], ["Ir", 3.566, 3.205, 9.756], ["Ir", 0.942, 9.63, 11.664], ["Ir", 7.73, 4.32, 11.664], ["Ir", 6.991, 0.566, 11.663], ["Ir", 1.681, 3.58, 11.664], ["Ir", 8.478, 8.126, 11.669], ["Ir", 0.194, 5.824, 11.67], ["Ir", 3.185, 1.314, 11.67], ["Ir", 5.487, 2.833, 11.67], ["Ir", 9.238, 2.074, 11.673], ["Ir", 2.478, 7.352, 11.684], ["Ir", 6.194, 6.597, 11.684], ["Ir", 4.713, 8.833, 11.684], ["Ir", 3.958, 5.117, 11.684], ["Ir", 3.598, 3.215, 13.474], ["Ir", 0.576, 7.713, 13.473], ["Ir", 8.096, 6.237, 13.474], ["Ir", 5.074, 0.932, 13.474], ["Ir", 5.876, 4.689, 13.547], ["Ir", 2.051, 5.435, 13.547], ["Ir", 6.621, 8.515, 13.547], ["Ir", 2.796, 9.26, 13.547], ["Ir", 8.893, 0.188, 13.578], ["Ir", 7.352, 2.417, 13.578], ["Ir", 1.32, 1.73, 13.58], ["Ir", 9.581, 3.959, 13.58], ["Ir", 4.336, 6.974, 13.793], ["Ir", 9.239, 2.071, 15.557], ["Ir", 6.224, 7.315, 15.771], ["Ir", 3.995, 8.858, 15.771], ["Ir", 2.453, 6.628, 15.773], ["Ir", 4.682, 5.087, 15.772], ["Ir", 7.7, 9.588, 15.804], ["Ir", 0.977, 4.356, 15.804], ["Ir", 6.954, 3.611, 15.804], ["Ir", 1.722, 0.531, 15.804], ["Ir", 8.502, 5.83, 15.877], ["Ir", 0.176, 8.114, 15.878], ["Ir", 3.197, 2.809, 15.877], ["Ir", 5.48, 1.332, 15.877], ["Ir", 9.617, 0.213, 17.666], ["Ir", 7.382, 1.693, 17.666], ["Ir", 1.295, 2.448, 17.666], ["Ir", 8.862, 3.929, 17.666], ["Ir", 4.339, 6.972, 17.678], ["Ir", 8.089, 7.731, 17.681], ["Ir", 5.098, 3.222, 17.681], ["Ir", 0.588, 6.213, 17.681], ["Ir", 3.579, 0.92, 17.681], ["Ir", 2.831, 4.726, 17.688], ["Ir", 2.092, 8.479, 17.687], ["Ir", 6.585, 5.465, 17.687], ["Ir", 5.846, 9.218, 17.687], ["Ir", 8.47, 5.841, 19.595], ["Ir", 3.207, 2.841, 19.595], ["Ir", 5.47, 1.301, 19.595], ["Ir", 0.207, 8.104, 19.595], ["Ir", 1.696, 0.577, 19.611], ["Ir", 6.981, 3.565, 19.611], ["Ir", 0.931, 4.33, 19.611], ["Ir", 7.746, 9.614, 19.611], ["Ir", 3.949, 8.848, 19.623], ["Ir", 6.214, 7.361, 19.623], ["Ir", 2.463, 6.583, 19.623], ["Ir", 4.728, 5.096, 19.623], ["Ir", 9.24, 2.071, 19.627], ["Ir", 3.587, 0.943, 21.526], ["Ir", 8.112, 7.724, 21.526], ["Ir", 0.565, 6.22, 21.526], ["Ir", 5.09, 3.198, 21.526], ["Ir", 6.602, 5.462, 21.537], ["Ir", 2.075, 8.483, 21.537], ["Ir", 5.849, 9.235, 21.537], ["Ir", 8.865, 3.957, 21.538], ["Ir", 1.323, 2.445, 21.538], ["Ir", 2.828, 4.709, 21.537], ["Ir", 7.354, 1.696, 21.538], ["Ir", 9.614, 0.184, 21.538], ["Ir", 4.338, 6.972, 21.548], ["Ir", 6.976, 3.578, 23.46], ["Ir", 5.469, 1.316, 23.458], ["Ir", 3.96, 8.858, 23.462], ["Ir", 2.452, 6.594, 23.462], ["Ir", 0.945, 4.334, 23.46], ["Ir", 9.24, 2.071, 23.465], ["Ir", 7.732, 9.61, 23.46], ["Ir", 6.225, 7.351, 23.462], ["Ir", 4.717, 5.086, 23.462], ["Ir", 3.208, 2.825, 23.458], ["Ir", 1.701, 0.563, 23.46], ["Ir", 0.192, 8.102, 23.458], ["Ir", 8.485, 5.842, 23.458], ["Ir", 8.865, 3.956, 25.377], ["Ir", 7.355, 1.695, 25.377], ["Ir", 5.848, 9.235, 25.378], ["Ir", 4.339, 6.972, 25.375], ["Ir", 2.829, 4.709, 25.378], ["Ir", 1.322, 2.446, 25.377], ["Ir", 9.615, 0.185, 25.377], ["Ir", 8.108, 7.724, 25.38], ["Ir", 6.602, 5.462, 25.378], ["Ir", 5.091, 3.202, 25.38], ["Ir", 3.586, 0.939, 25.379], ["Ir", 2.075, 8.482, 25.378], ["Ir", 0.569, 6.22, 25.38]], "upper_crystal": {"fills_the_heights_above_A": 26.339, "vectors_A": [[-2.2622, 1.5081, 0.0], [-1.5081, -2.2622, 0.0], [1.8852, 0.377, 1.9225]], "atoms_A": [["Ir", 5.093, 3.202, 21.533]]}}, "run_times": ["r²SCAN relaxation between two leads, in our DFT code (260 atoms): 46 s on one H100.", "r²SCAN transmission in our DFT code (364 atoms): 925 s on one H100.", "PBEsol transmission in our DFT code (364 atoms): 571 s on one H100.", "LAK transmission in our DFT code (364 atoms): 861 s on one H100.", "transmission in our DFT code, with no result as it ran out of memory: 171 s on one H100.", "PBEsol+SOC transmission in our DFT code, in which at least one calculation stopped for want of memory: 3 s on 32 vCPUs (AMD EPYC).", "PBEsol+SOC transmission in our DFT code (364 atoms): 8,027 s on one H100."]}